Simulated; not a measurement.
{"formula": "Sr2GaNbO6", "space_group": "I4/m", "property": "point defect", "of": {"defect": "Si on Ga's site"}, "method": {"name": "HSE06 supercell at one k-point, with the atoms held where r²SCAN left them after a search in PBEsol, and corrected for its size", "program": "VASP 6.6.1, with our DFT code for the band gap and the permittivities, and pydefect 0.10.1 for the correction", "known_error": "Twenty donors' levels were 0.13 eV from measured ones on average, but the eight deeper than 0.1 eV were 0.3 off and the worst 1.2."}, "notes": ["Charges from +1 to −1 were calculated, in a supercell of 60 atoms whose images lie 9.6 Å apart. There, at one mean-value k-point, away from Γ, VASP relaxed ten defect structures with PBEsol, and then, with r²SCAN, the best at each charge that the defect held. A relaxation stops, often at its first step in the second functional, once it is predicted to gain under 4 meV more in the first or 8 meV in the second, and that gain is counted. One that runs out of steps may have up to 50 meV left. The size correction (after Kumagai and Oba) uses a static permittivity of 28 to 31 by axis.", "Only the nearest neighbours are listed, so longer bonds may be left out.", "In such a compound of Nb, HSE06's gap may be too wide as well as too narrow, and the levels' depths err with it.", "The remaining notes are on the crystal's structure and ground state.", "In a wide-gap oxide of Ti, V, Nb, Ta, Mo or W, the gap in r²SCAN is typically 0 to 15% below the measured edge of absorption, by our tests."], "caution": "Some of these results are doubtful; see the notes after them.", "values": {"host_band_gap_eV": 4.96, "stable_charges": [1, 0], "further_charges_may_be_stable": true, "transition_levels": [{"charges": "+1/0", "above_valence_band_eV": 4.33, "below_conduction_band_eV": 0.63}]}, "structure": {"cell": {"a": 5.562, "c": 7.929}, "sites": [["Sr", "4d", 0, 0.5, 0.25], ["Ga", "2a", 0, 0, 0], ["Nb", "2b", 0, 0, 0.5], ["O", "4e", 0, 0, 0.2501], ["O", "8h", 0.2218, 0.2779, 0]], "relaxed_in": "r²SCAN", "starting_structure": "a calculated one from the Materials Cloud three-dimensional crystals database, as copied in the data set Massive Atomic Diversity"}, "ground_state": {"method": "r²SCAN", "program": "our DFT code", "energy_above_hull_meV_per_atom": 0, "magnetic_order": "none"}, "notes_on_the_results": {"notes": ["VASP then ran HSE06 on two of the defect's structures and on the perfect cell, with the atoms held. Those are the states that were stable in r²SCAN or might become so, and the hybrid hasn't tested any other charge. The valence-band top is the perfect cell's highest level, moved by r²SCAN's step from its k-point to the true top, and the gap of 5.0 eV is HSE06's by our DFT code.", "As the Fermi level rises through the gap, the defect's charge goes from +1 to 0. (+1/0) lies 4.33 eV above the valence-band top and 0.63 eV below the conduction-band bottom. No negative state was found to be stable in the gap (but no starting structure put a second electron into the first one's distortion).", "Counting from the valence-band top, the study from r²SCAN's energies, in the same gap, has (+1/0) at 4.21 eV. That study's energy at a charge of 0 isn't plain r²SCAN's, whose self-interaction tends to spread a carrier. The trapped electron's energy is taken from its orbital, as calculated in the same structure without that carrier.", "At a charge of +1, it has 6 O at 1.82 to 1.84 Å, where Ga had 6 O at 1.98 Å. At a charge of 0, with one unpaired electron and 83% of the atoms' spin on one Nb, it has 6 O at 1.78 to 1.86 Å, where Ga had 6 O at 1.98 Å.", "With self-interaction taken out, the study in r²SCAN traps an electron 0.75 eV from the conduction-band bottom, at a charge of 0. Methods can differ by half an eV or more on such a carrier, even on one structure.", "At a charge of −1 the extra electrons spread widely from each of the search's usual starting structures that settled in PBEsol, whose conduction band lies too low. A DX centre isn't ruled out."]}, "run_times": {"this_property": ["Our DFT code, r²SCAN single point (10 atoms, 4×4×4 k-mesh): 7 s on 4 vCPUs (AMD EPYC).", "Our DFT code, HSE06 single point with band energies (10 atoms, 4×4×4 k-mesh, bands at 4 k-points): 27 s on 16 vCPUs (AMD EPYC).", "Our DFT code, r²SCAN single point with band energies (10 atoms, 6×6×6 k-mesh, bands at 4 k-points): 10 s on 4 vCPUs (AMD EPYC).", "Our DFT code, r²SCAN DFPT Γ-point phonons, permittivity and Born charges with their ground state (10 atoms, 4×4×4 k-mesh, further k-points of its own for the field's response): 14 s on 16 vCPUs (AMD EPYC).", "pydefect, finite-size charge corrections, 18 runs: 2 to 3 s each on 4 vCPUs (AMD EPYC), summing to 37 s.", "Its runs, timed or not, include those on the perfect crystal, and the semilocal search for the defect's structures."]}}